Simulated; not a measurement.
{"material": "amorphous SiO₂/largely crystalline HfO₂ with an oxide layer of 50% Al and 50% Ta", "family": "dipole layers between amorphous silica and largely crystalline hafnia", "design": {"dopant": "Ta", "codopant": "Al", "share": 50}, "added_cations_1e14_per_cm2": {"Al": 3.63, "Ta": 3.63}, "method": "Learned potentials made this structure. NEP89 quenched the two films, and PET-MAD relaxed them, and then, with every mass set to 25 u, melted the middle of the stack at 5000 K, held it at 3200 K for 4.5 ps, cooled it to 1400 K in 9 ps and then to 100 K, and relaxed it. r²SCAN at 500 eV (PAW, Γ point, dipole correction) then relaxed it for up to 12 steps, towards 0.12 eV/Å. Atoms tagged 0 stayed where the potentials put them, and those tagged 2 moved as one body. The undoped stacks' and crystalline oxides' values were calculated beforehand in the DFT code, with the same PAW files. A threshold shift is the vacuum step of a blank, which is the same stack with a layer of HfO₂, less this stack's.", "check_against_measurements": "This method missed its check: for six elements, differences between mean shifts were 0.32 V off, where 0.25 was allowed and predicting no change gives 0.44. That supports a large change's direction, and not its size. The other quantities are unchecked. Measured with Al alone, in other stacks: +40 mV for each 10¹⁴/cm² (Suarez-Segovia et al., IEEE Electron Device Letters), and +0.12 V for 0.56 nm of its oxide (Zheng et al., IEEE Transactions on Electron Devices, 2022).", "limits": "There is no silicon channel, gate metal or fixed charge, and the layer was put at the interface by hand. The potentials have no explicit long-range electrostatics. PET-MAD's energies favour large dipoles more than r²SCAN's do, so it probably exaggerates differences between layers. The slab's free faces can set its gap. The melt's height is fixed by an assumed volume for each oxide, which the added thickness mostly repeats.", "note": "This is one small glass. Its step scatters from glass to glass by 0.6 to 1.2 V, depending on the layer, so only the mean of many is a prediction. A state's shares are as the DFT code divides it among the atoms, and another division would give other shares.", "zero_of_the_shifts": "The blank only adds HfO₂ to HfO₂, which should shift nothing, yet its vacuum step lies 0.26 ± 0.05 V from that of the stack with no layer, for an unknown cause. So the zero of these shifts is unsure by about that much, and those from the blank were mostly more negative than the measured ones.", "threshold_shift_of_all_cells_V": {"mean": 0.101, "standard_error": 0.066, "cells": 125, "mean_from_the_stack_with_no_layer": 0.368}, "r2SCAN": {"vacuum_step_hafnia_less_silica_eV": -1.508, "slab_gap_eV": 3.694, "highest_filled_state_shares": {"O": 0.94, "Si": 0.01, "Hf": 0.0, "Ta": 0.0, "Al": 0.05}, "lowest_empty_state_shares": {"O": 0.37, "Si": 0.0, "Hf": 0.04, "Ta": 0.58, "Al": 0.0}, "threshold_shift_V": -0.322, "largest_force_left_eV_per_angstrom": 0.074, "dopants": {"Al": {"effective_coordination_number": 3.89, "oxygen_bond_angstrom": 1.771, "share_of_its_oxygens_on_Si": 0.14, "share_of_its_oxygens_on_Hf": 0.64}, "Ta": {"effective_coordination_number": 4.65, "oxygen_bond_angstrom": 1.916, "share_of_its_oxygens_on_Si": 0.19, "share_of_its_oxygens_on_Hf": 0.5}}, "Si_O_Si_bridges": 45, "oxygens_on_one_Si": 6, "O_O_bonds": 0}, "structure_from_the_learned_potentials": {"cell_angstrom": [10.5, 10.5, 29.0], "elements": "O O Si O O Si O O O O Si Si O Si O O Si Si Si O Si O O O Si Si O O O O Si Si O O O O Si O O O O O Si O Si Si O Si O O O O Si O O O O O O O O Si O Si Si Si O O Si O O O O O Hf O O O O O O Hf Hf Hf Hf O Hf Hf O O O O O O O Hf O Hf O O O O O O Hf O Hf Hf O O Hf O Hf O O O O O Hf Hf Hf O O Hf O O O Hf O O O Hf Hf O O Hf O O O O Hf Hf O O O O Ta O O O O O O O Ta Ta Al O O Ta Al O Al O O O Al O", "tags": "100111001101111001110010100101000110100000010100001100010110011111110101211221212111122111112222212112211222112221221111111122221112212212112222111111111111111111111111", "positions_angstrom": [[10.31, 6.274, 10.739], [4.109, 6.675, 7.329], [1.584, 4.051, 7.853], [9.115, 8.813, 11.661], [7.232, 5.401, 11.117], [0.782, 4.918, 10.787], [2.352, 7.379, 5.576], [8.678, 5.124, 7.47], [3.495, 2.193, 10.0], [8.652, 3.241, 9.511], [1.629, 8.667, 6.297], [7.666, 4.771, 12.574], [2.915, 7.735, 12.415], [2.039, 8.891, 9.424], [7.073, 0.05, 11.983], [1.655, 8.47, 7.923], [7.398, 9.168, 8.386], [4.089, 7.875, 11.309], [8.424, 10.21, 11.165], [2.894, 2.997, 12.472], [3.836, 0.393, 6.154], [2.869, 3.189, 7.385], [6.449, 4.786, 13.602], [0.127, 3.354, 7.688], [1.968, 4.091, 13.269], [7.943, 5.652, 6.106], [7.91, 9.407, 5.286], [0.828, 8.627, 10.438], [6.96, 10.434, 7.465], [3.367, 8.102, 9.879], [5.672, 6.67, 7.749], [6.789, 10.482, 5.845], [5.194, 10.15, 5.604], [2.388, 10.45, 9.61], [4.921, 9.134, 11.925], [5.534, 3.272, 6.511], [10.366, 7.784, 11.396], [0.074, 8.82, 5.809], [6.182, 8.06, 8.445], [6.534, 6.389, 6.418], [7.602, 4.289, 5.233], [2.514, 9.981, 5.902], [3.943, 3.288, 6.155], [5.152, 0.167, 9.935], [9.007, 8.393, 6.011], [5.525, 0.087, 11.522], [3.984, 0.674, 7.76], [2.973, 6.073, 6.323], [8.116, 2.613, 7.136], [3.692, 1.853, 5.401], [0.068, 3.498, 11.118], [1.619, 4.607, 9.425], [9.042, 3.619, 7.984], [3.614, 4.779, 5.501], [7.008, 1.477, 5.2], [4.957, 6.561, 11.037], [8.846, 6.849, 5.459], [1.687, 5.206, 12.099], [8.201, 3.273, 12.17], [8.65, 8.45, 7.61], [5.913, 5.393, 8.717], [3.758, 0.76, 9.322], [9.292, 1.097, 11.102], [9.155, 2.735, 10.981], [4.09, 2.713, 11.426], [5.772, 5.306, 10.409], [8.938, 5.662, 13.232], [5.03, 3.959, 10.953], [7.038, 2.917, 5.97], [7.926, 9.811, 9.706], [1.665, 5.462, 7.075], [4.898, 1.46, 12.122], [0.48, 5.904, 23.793], [9.236, 9.274, 20.059], [2.541, 4.104, 19.636], [8.12, 7.646, 21.785], [5.4, 0.65, 21.98], [9.111, 4.094, 18.19], [8.165, 2.394, 23.739], [3.654, 8.221, 17.811], [0.475, 2.405, 23.798], [5.307, 9.559, 18.402], [2.514, 7.715, 19.552], [10.471, 5.801, 18.311], [3.539, 3.746, 16.037], [0.473, 9.407, 23.8], [6.873, 4.145, 23.366], [7.767, 7.64, 19.737], [1.495, 5.893, 19.782], [1.152, 7.34, 15.229], [1.473, 9.488, 19.719], [9.297, 5.992, 19.996], [8.12, 4.143, 21.781], [8.165, 9.391, 23.745], [5.4, 4.15, 21.976], [1.622, 7.656, 23.371], [0.15, 0.652, 21.982], [2.686, 0.688, 19.651], [2.87, 7.662, 21.784], [4.061, 2.373, 20.164], [9.296, 0.705, 18.293], [8.12, 0.642, 21.786], [5.4, 7.653, 21.978], [9.251, 2.443, 20.159], [5.324, 2.393, 18.448], [0.148, 7.655, 21.984], [4.284, 2.401, 22.265], [6.871, 7.646, 23.369], [6.814, 5.893, 20.294], [3.577, 3.456, 18.047], [1.62, 0.655, 23.374], [8.17, 5.89, 23.74], [9.536, 2.4, 22.268], [4.041, 0.667, 18.179], [5.724, 2.398, 23.793], [2.916, 9.407, 23.744], [6.15, 4.311, 18.476], [8.198, 3.679, 15.336], [7.825, 4.134, 19.738], [10.441, 9.43, 18.297], [10.414, 2.463, 18.448], [5.936, 7.328, 18.445], [1.436, 2.368, 19.867], [7.868, 0.658, 19.677], [2.871, 4.153, 21.78], [2.921, 5.905, 23.735], [2.918, 2.408, 23.742], [9.538, 5.899, 22.267], [10.436, 2.234, 16.203], [8.634, 7.815, 15.131], [3.973, 5.863, 19.995], [9.534, 9.402, 22.271], [6.869, 0.645, 23.371], [6.724, 9.41, 19.848], [5.727, 5.899, 23.79], [4.288, 5.902, 22.262], [1.124, 4.156, 18.04], [0.15, 4.15, 21.982], [0.901, 7.614, 18.14], [3.996, 9.38, 20.108], [1.625, 4.153, 23.369], [4.283, 9.402, 22.269], [5.723, 9.398, 23.797], [2.871, 0.659, 21.787], [2.881, 4.726, 14.435], [0.09, 9.779, 16.32], [1.179, 0.804, 15.94], [6.513, 0.729, 18.091], [3.885, 5.697, 16.837], [3.8, 7.987, 14.953], [0.582, 3.598, 13.962], [6.752, 2.384, 19.94], [2.689, 1.93, 15.737], [6.098, 8.814, 16.531], [2.161, 8.33, 14.046], [9.907, 6.692, 14.518], [7.504, 7.686, 16.483], [6.45, 6.26, 16.009], [8.667, 7.717, 17.863], [4.696, 7.28, 16.448], [6.683, 4.457, 15.315], [5.438, 3.383, 16.034], [9.888, 3.692, 15.274], [10.12, 5.428, 15.936], [1.826, 10.133, 14.38], [1.362, 0.755, 17.885], [5.488, 5.785, 19.142], [0.386, 7.674, 12.968]]}, "structure_after_r2SCAN": {"cell_angstrom": [10.5, 10.5, 29.0], "elements": "O O Si O O Si O O O O Si Si O Si O O Si Si Si O Si O O O Si Si O O O O Si Si O O O O Si O O O O O Si O Si Si O Si O O O O Si O O O O O O O O Si O Si Si Si O O Si O O O O O Hf O O O O O O Hf Hf Hf Hf O Hf Hf O O O O O O O Hf O Hf O O O O O O Hf O Hf Hf O O Hf O Hf O O O O O Hf Hf Hf O O Hf O O O Hf O O O Hf Hf O O Hf O O O O Hf Hf O O O O Ta O O O O O O O Ta Ta Al O O Ta Al O Al O O O Al O", "tags": "100111001101111001110010100101000110100000010100001100010110011111110101211221212111122111112222212112211222112221221111111122221112212212112222111111111111111111111111", "positions_angstrom": [[10.42, 6.177, 10.757], [4.109, 6.675, 7.329], [1.584, 4.051, 7.853], [9.241, 8.71, 11.651], [7.355, 5.24, 11.078], [0.858, 4.806, 10.824], [2.352, 7.379, 5.576], [8.678, 5.124, 7.47], [3.69, 2.164, 9.934], [8.694, 3.164, 9.495], [1.629, 8.667, 6.297], [7.789, 4.546, 12.503], [3.065, 7.425, 12.298], [2.133, 8.839, 9.419], [7.163, -0.107, 12.0], [1.655, 8.47, 7.923], [7.398, 9.168, 8.386], [4.221, 7.852, 11.249], [8.516, 10.087, 11.166], [2.959, 2.799, 12.358], [3.836, 0.393, 6.154], [2.869, 3.189, 7.385], [6.607, 4.516, 13.562], [0.127, 3.354, 7.688], [2.103, 3.837, 13.27], [7.943, 5.652, 6.106], [7.91, 9.407, 5.286], [0.979, 8.52, 10.482], [6.96, 10.434, 7.465], [3.485, 8.045, 9.819], [5.672, 6.67, 7.749], [6.789, 10.482, 5.845], [5.194, 10.15, 5.604], [2.5, 10.392, 9.668], [4.851, 9.181, 11.964], [5.534, 3.272, 6.511], [10.494, 7.682, 11.421], [0.074, 8.82, 5.809], [6.182, 8.06, 8.445], [6.534, 6.389, 6.418], [7.602, 4.289, 5.233], [2.514, 9.981, 5.902], [3.943, 3.288, 6.155], [5.262, 0.085, 9.925], [9.007, 8.393, 6.011], [5.624, 0.05, 11.523], [3.984, 0.674, 7.76], [2.973, 6.073, 6.323], [8.116, 2.613, 7.136], [3.692, 1.853, 5.401], [0.13, 3.381, 11.092], [1.679, 4.552, 9.441], [9.042, 3.619, 7.984], [3.614, 4.779, 5.501], [7.008, 1.477, 5.2], [5.275, 6.68, 11.007], [8.846, 6.849, 5.459], [1.728, 5.023, 12.186], [8.246, 3.036, 12.094], [8.65, 8.45, 7.61], [5.913, 5.393, 8.717], [3.865, 0.694, 9.328], [9.401, 0.955, 11.032], [9.242, 2.586, 10.916], [4.224, 2.686, 11.371], [5.88, 5.304, 10.399], [9.115, 5.34, 13.15], [5.021, 4.048, 10.98], [7.038, 2.917, 5.97], [7.958, 9.719, 9.726], [1.665, 5.462, 7.075], [5.121, 1.496, 12.06], [0.89, 5.34, 23.71], [9.641, 8.716, 19.981], [2.938, 3.571, 19.561], [8.53, 7.081, 21.701], [5.81, 0.086, 21.896], [9.514, 3.527, 18.105], [8.574, 1.829, 23.656], [4.042, 7.716, 17.736], [0.884, 1.84, 23.715], [5.708, 9.015, 18.347], [2.91, 7.162, 19.471], [10.856, 5.26, 18.213], [3.804, 3.309, 15.997], [0.883, 8.842, 23.716], [7.282, 3.58, 23.283], [8.151, 7.075, 19.674], [1.887, 5.343, 19.7], [1.457, 6.777, 15.079], [1.877, 8.945, 19.617], [9.687, 5.428, 19.906], [8.53, 3.578, 21.698], [8.574, 8.826, 23.661], [5.809, 3.586, 21.893], [2.032, 7.091, 23.287], [0.559, 0.088, 21.899], [3.075, 0.147, 19.57], [3.28, 7.097, 21.7], [4.465, 1.807, 20.088], [9.706, 0.151, 18.222], [8.53, 0.077, 21.703], [5.809, 7.089, 21.895], [9.649, 1.886, 20.079], [5.713, 1.839, 18.393], [0.557, 7.09, 21.9], [4.694, 1.836, 22.182], [7.28, 7.081, 23.286], [7.192, 5.314, 20.209], [3.986, 2.922, 17.991], [2.03, 0.09, 23.29], [8.579, 5.325, 23.656], [9.945, 1.835, 22.184], [4.432, 0.116, 18.105], [6.133, 1.834, 23.71], [3.325, 8.842, 23.66], [6.559, 3.752, 18.361], [8.426, 3.243, 15.258], [8.22, 3.583, 19.652], [10.839, 8.868, 18.218], [10.817, 1.916, 18.387], [6.382, 6.801, 18.384], [1.838, 1.832, 19.802], [8.272, 0.102, 19.597], [3.281, 3.588, 21.697], [3.33, 5.341, 23.651], [3.328, 1.844, 23.659], [9.947, 5.334, 22.184], [10.719, 1.746, 16.123], [8.928, 7.365, 15.133], [4.387, 5.311, 19.894], [9.943, 8.837, 22.187], [7.279, 0.081, 23.287], [7.128, 8.863, 19.788], [6.137, 5.334, 23.707], [4.697, 5.337, 22.178], [1.532, 3.616, 17.925], [0.559, 3.585, 21.899], [1.31, 7.06, 18.052], [4.392, 8.818, 20.032], [2.035, 3.588, 23.285], [4.693, 8.838, 22.186], [6.132, 8.834, 23.714], [3.28, 0.095, 21.704], [3.088, 4.342, 14.44], [0.512, 9.242, 16.253], [1.501, 0.344, 15.864], [6.914, 0.179, 18.024], [4.229, 5.226, 16.831], [4.063, 7.499, 14.842], [0.736, 3.308, 13.947], [7.15, 1.833, 19.868], [2.981, 1.492, 15.675], [6.414, 8.291, 16.463], [2.396, 7.923, 13.977], [10.162, 6.245, 14.461], [7.81, 7.143, 16.484], [6.747, 5.766, 15.959], [9.047, 7.174, 17.804], [4.993, 6.806, 16.312], [6.92, 4.022, 15.218], [5.675, 2.932, 15.853], [10.106, 3.257, 15.3], [10.35, 4.998, 15.94], [2.157, 9.742, 14.303], [1.755, 0.272, 17.799], [5.89, 5.238, 19.013], [0.505, 7.497, 12.983]]}, "run_times": ["melt and quench of 2 cells with the learned potential PET-MAD, 64 runs (168 atoms): 2,241 to 5,120 s each on 4 vCPUs (AMD EPYC, Intel Xeon).", "r²SCAN relaxation, 128 runs (168 atoms): 85 to 1,260 s each on 16 vCPUs (AMD EPYC, Intel Xeon).", "HSE06 single point, 3 runs (168 atoms): 426 to 1,190 s each on 16 vCPUs (AMD EPYC, Intel Xeon)."]}